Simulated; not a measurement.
{"formula": "Na5MoO4N", "space_group": "Cmcm", "property": "elastic stiffness", "method": {"name": "r²SCAN, from the stresses under strains of about 1% with the atoms relaxed, at 0 K", "program": "dft", "known_error": "In our tests of r²SCAN on semiconductors and insulators without moments, the bulk modulus was typically 6% from the measured one (167 crystals), and the shear modulus 4%, mostly too high (57)."}, "notes": ["The constants are the independent ones, in Voigt's notation, with x along a and y in the plane of a and b.", "The first three moduli are a polycrystal's, as Hill's means of Reuss's and Voigt's bounds, and they give the sound speeds and the Debye temperature. The hydrostatic bulk modulus is a single crystal's, in the limit of zero pressure. The minimum conductivity is Cahill's estimate of what vibrations alone would carry in the same solid fully disordered, at high temperature, and isn't the crystal's.", "An elastically stable crystal can still have unstable vibrations.", "The remaining notes are on the crystal's structure and ground state.", "The gap in r²SCAN is typically 20 to 30% too narrow, by our tests."], "structure": {"cell": {"a": 9.766, "b": 5.772, "c": 10.647}, "sites": [["Na", "4a", 0, 0, 0], ["Na", "8e", 0.3095, 0, 0], ["Na", "8g", 0.1883, 0.142, 0.25], ["Mo", "4c", 0, 0.7082, 0.25], ["O", "16h", 0.1376, 0.1958, 0.6274], ["N", "4c", 0, 0.4069, 0.25]], "relaxed_in": "r²SCAN", "starting_structure": "a calculated one from the Materials Project"}, "values": {"bulk_modulus_GPa": 63.9, "shear_modulus_GPa": 35.5, "young_modulus_GPa": 89.7, "poisson_ratio": 0.27, "elastically_stable": true, "elastic_constants_GPa": {"C11": 124, "C12": 49.3, "C13": 22.2, "C22": 101, "C23": 42.0, "C33": 122, "C44": 33.7, "C55": 25.9, "C66": 45.8}, "density_g_per_cm3": 3.2, "hydrostatic_bulk_modulus_GPa": 63.9, "bulk_modulus_bounds_GPa": [63.9, 63.9], "shear_modulus_bounds_GPa": [34.2, 36.7], "universal_anisotropy_index": 0.37, "bulk_over_shear_modulus": 1.8, "young_moduli_along_x_y_z_GPa": [100, 72.5, 105], "linear_compressibilities_along_x_y_z_per_TPa": [5.02, 5.15, 5.49], "longitudinal_sound_speed_km_per_s": 5.9, "transverse_sound_speed_km_per_s": 3.33, "mean_sound_speed_km_per_s": 3.7, "debye_temperature_K": 461, "minimum_lattice_thermal_conductivity_W_per_m_K": 1.2}, "ground_state": {"method": "r²SCAN", "program": "dft", "energy_above_hull_meV_per_atom": 0, "magnetic_order": "none"}, "run_times": {"this_property": ["r²SCAN relaxation in a fixed cell for the elastic constants, 7 runs (22 atoms, 75 k-points): from 9 s (1 step) to 24 s (6 steps) on 16 vCPUs (AMD EPYC), summing to 2.0 min."]}}